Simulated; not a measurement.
{"formula": "LaRu2P2", "space_group": "I4/mmm", "property": "orbital make-up of the electronic states", "method": {"name": "r²SCAN, with Löwdin's projections of the states", "program": "our DFT code", "known_error": "In our tests on 61 crystals, our DFT code and VASP agreed within 0.05 eV on a centre and 1 point on a share nine times in ten, but another choice of orbitals often changes a share by 10 to 60% of itself, and typically moves a centre by 0.1 eV, or by 0.3 for an early metal's d and 0.7 for a metal's p."}, "notes": ["Our DFT code projects the states on free atoms' orbitals, made orthogonal by Löwdin's method, and our own script averages over energy, so counts and shares are approximate.", "A shell's centre is the mean energy of the middle 80% of its filled states, over all its element's atoms, and its marks are the means around their 10% and 90% points. Its count includes its share of the bonds, so a formally empty shell has one too.", "Energies are from the Fermi level, and states are counted down to −12 eV, or −17 for La 5d and P 3p. A shell may have gaps between its marks, so its centre is a mean and needn't be a level. Weight in a distant band can pull a mark far out, and the centre too.", "Densities of states are of both spins, and are converged to about 5%, except beside narrow peaks and in dips. Those at the Fermi level are averaged over about 0.1 eV, so beside a steep edge they take in its tail.", "The rest of the states lies in shells that aren't named, such as most elements' outer s, or in no orbital, as between the atoms. Most metals' empty p shells aren't projected on, so their neighbours' counts and shares take in part of that weight.", "The d shell of La is wide enough to take in part of the neighbours' states, so its weight in the filled states and at the Fermi level can be too high.", "The f shell of La is empty in the free atom, so its count is mixed in from other states, and its weight in the filled states and at the Fermi level depends much on the projection."], "structure": {"cell": {"a": 4.027, "c": 10.959}, "sites": [["La", "2a", 0, 0, 0], ["Ru", "4d", 0, 0.5, 0.25], ["P", "4e", 0, 0, 0.3547]], "relaxed_in": "r²SCAN", "starting_structure": "a calculated one from the Materials Project"}, "values": {"filled_shells": {"La 5d": {"electrons_per_atom": 2.1, "centre_eV": -2.96, "lower_mark_eV": null, "upper_mark_eV": -0.3}, "La 4f": {"electrons_per_atom": 0.2, "centre_eV": -1.91, "lower_mark_eV": -5.6, "upper_mark_eV": -0.2}, "Ru 4d": {"electrons_per_atom": 7.4, "centre_eV": -3.17, "lower_mark_eV": -6.1, "upper_mark_eV": -1.1}, "P 3p": {"electrons_per_atom": 3.4, "centre_eV": -4.77, "lower_mark_eV": -6.4, "upper_mark_eV": -1.9}}, "states_at_the_fermi_level_per_eV_per_atom": 0.54, "mean_states_per_eV_per_atom_in_ranges_from_the_fermi_level": {"−1.5 to 0 eV": 0.61, "−0.3 to 0 eV": 0.58, "0 to 0.3 eV": 0.44, "0 to 1.5 eV": 0.63}, "shares_at_the_fermi_level_percent": {"Ru 4d": 36, "La 5d": 30, "P 3p": 17, "La 4f": 5, "the rest": 12}, "states_at_the_fermi_level_per_eV_per_atom_of_its_element": {"La 5d": 0.82, "La 4f": 0.13, "Ru 4d": 0.48, "P 3p": 0.23}}, "ground_state": {"method": "r²SCAN", "program": "our DFT code", "energy_above_hull_meV_per_atom": 0, "magnetic_order": "none"}, "notes_on_the_results": {"notes": ["Part of La 5d lies far down, among the s bands, which pull its lower mark down to −8.6 eV, so that isn't given as a value.", "Within 1.5 eV of the Fermi level the density of states, per eV and atom and averaged over about 0.1 eV, is highest (1.38) at +1.45 eV. Within 1.5 eV of the Fermi level it is lowest (0.33) at −0.50 eV."]}, "run_times": {"this_property": ["Our DFT code, r²SCAN single point with density of states (5 atoms, 9×9×9 k-mesh, 17×17×17 k-mesh for the density of states): 32 s on 4 vCPUs (Intel Xeon)."]}}